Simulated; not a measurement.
{"formula": "LiFeP", "space_group": "P4/nmm", "property": "band gap", "method": {"name": "HSE06, without phonons or spin–orbit coupling", "program": "dft", "known_error": "In our tests on 44 magnetic insulators of 3d metals, HSE06 missed the measured gap, mostly an edge of absorption, by 0.7 eV on average, and was usually too wide."}, "notes": ["Whether the gap is direct is judged in the zone of the magnetic cell, which is twice as large as the crystal's primitive cell and folds its bands.", "HSE06 can open a false gap in a magnetic chalcogenide, pnictide or intermetallic compound of V, Cr, Fe, Co or Ni that is really a metal, or make a real gap far too wide: in one of our tests three times the measured one.", "The remaining notes are on the crystal's structure and ground state.", "In square sheets of Fe in tetrahedra, r²SCAN gives moments that are too large, and often a gap. Real crystals with such sheets are mostly metals, with smaller moments or, as in FeSe and LiFeAs, no magnetic order.", "r²SCAN can give a metal moments that are too large, or that the real one lacks, and can choose the wrong order."], "caution": "The crystal's structure or ground state is in some doubt; see the notes after the results.", "structure": {"origin_choice": 2, "cell": {"a": 3.733, "c": 6.026}, "sites": [["Li", "2c", 0.25, 0.25, 0.349], ["Fe", "2a", 0.75, 0.25, 0], ["P", "2c", 0.25, 0.25, 0.7783]], "relaxed_in": "r²SCAN", "starting_structure": "a calculated one from the Materials Project"}, "values": {"band_gap_eV": 0.32, "gap_type": "indirect", "least_direct_gap_eV": 0.88}, "ground_state": {"method": "r²SCAN", "program": "dft", "energy_above_hull_meV_per_atom": 0, "band_gap_eV": 0.0, "magnetic_order": "antiferromagnetic"}, "notes_on_the_results": {"notes": ["The remaining notes are on the crystal's structure and ground state.", "Learned potentials relaxed some other structures of this formula and put them higher, and DFT didn't calculate them, so one may still be lower.", "In its magnetic order, a distortion strains the crystal by up to 1.5%, which is averaged out in the structure that is given."]}, "run_times": {"this_property": ["HSE06 single point with band energies, 2 runs (12 atoms, 5×5×5 k-mesh, spin-polarised): 39 s (bands at 5 k-points) and 53 s (bands at 9 k-points) on 16 vCPUs (AMD EPYC).", "HSE06 single point (12 atoms, 5×5×5 k-mesh, spin-polarised): 1.9 min on 16 vCPUs (AMD EPYC).", "Together these used 55 vCPU-minutes."]}}